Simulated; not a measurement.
{"formula": "MnSiS4", "space_group": "C2/m", "property": "relaxed structure and formation energy", "method": {"name": "r²SCAN+rVV10", "program": "dft", "known_error": "On layered crystals in our tests, it missed measured formation enthalpies by 0.08 eV per atom and volumes by 1.9% on average. Its competing phases and elements may have used one too. Put on one zero, their energies agreed within 0.13 meV per atom in nine of ten, but about one magnetic run in fifty ended in another state."}, "notes": ["A learned potential took the relaxation's first steps, and DFT finished it. No distortion of lower symmetry was looked for, except any that an order of spins or orbitals brings, so the crystal may be unstable against one.", "The hull is built from a list of measured and predicted phases of these elements, in the same method. Most of those were relaxed by a learned potential and then loosely by DFT, which in a few left the potential's cell as it was.", "In our tests the cohesive energies of 22 transition metals missed by 0.4 eV per atom on average, and a compound carries its elements' errors in proportion.", "A label such as S1 counts that element's sites, in the structure's order.", "Our list of phases has no other structure of this formula, so none was compared.", "Its gap is called direct or indirect in the zone of the magnetic cell, which is twice as large as the crystal's primitive cell and folds its bands.", "Without a U, the gap in r²SCAN+rVV10 of a compound with moments on an open d shell can be several times too narrow.", "r²SCAN+rVV10 can choose the wrong magnetic order, or give one to a crystal that really has none."], "structure": {"cell": {"a": 12.881, "b": 3.308, "c": 5.762, "beta": 116.46}, "sites": [["Mn", "2a", 0, 0, 0], ["Si", "2d", 0, 0.5, 0.5], ["S", "4i", 0.1133, 0, 0.4501], ["S", "4i", 0.3867, 0, 0.0608]], "relaxed_in": "r²SCAN+rVV10", "before_relaxation": {"source": "a calculated one from the Alexandria database", "space_group": "C2/m", "cell": {"a": 14.108, "b": 3.301, "c": 5.812, "beta": 112.85}, "sites": [["Mn", "2a", 0, 0, 0], ["Si", "2d", 0, 0.5, 0.5], ["S", "4i", 0.1009, 0, 0.4302], ["S", "4i", 0.3993, 0, 0.0791]]}}, "values": {"formation_energy_eV_per_atom": -0.737, "energy_above_hull_meV_per_atom": 40, "cohesive_energy_eV_per_atom": 4.17, "band_gap_eV": 0.74, "gap_is_direct": false, "least_direct_gap_eV": 0.77, "density_g_per_cm3": 3.19, "volume_Å3_per_atom": 18.32, "magnetic_order": "antiferromagnetic", "kind_of_order_is_decided_in_this_method": true, "net_moment_μB_per_formula_unit": 0.0, "dimensions_of_bonding": 2, "is_polar": false, "nearest_neighbours_Å": {"Si–S": 2.29, "Mn–S": 2.33}, "neighbours": {"Mn": "6 S (4 at 2.33 and 2 at 2.34 Å) [MnS₆ octahedron]", "Si": "6 S (2 at 2.29 and 4 at 2.31 Å) [SiS₆ octahedron]", "S1": "2 Si at 2.31 Å and 1 Mn at 2.34 Å", "S2": "1 Si at 2.29 Å and 2 Mn at 2.33 Å"}, "shortest_distances_of_other_pairs_Å": {"Mn–Mn": 3.31, "Si–Si": 3.31, "Mn–Si": 3.32}, "lowest_mixture_of_other_formulas": [{"formula": "MnS2", "space_group": "P-3m1", "share_of_atoms": 0.5, "formation_energy_eV_per_atom": -0.8, "structure_is_by_analogy": true}, {"formula": "SiS2", "space_group": "P2_1/c", "share_of_atoms": 0.5, "formation_energy_eV_per_atom": -0.753, "structure_is_from": "the Materials Project"}], "energy_above_that_mixture_meV_per_atom": 40}, "notes_on_the_results": {"notes": ["Through its 6 S, Mn shares edges with 2 Mn and 4 Si. Through its 6 S, Si shares edges with 4 Mn and 2 Si.", "The strongest bonds, judged by their lengths, form layers, and the shortest contact between those is S–S at 3.67 Å.", "The formation energy is relative to antiferromagnetic δ-Mn (lower in r²SCAN+rVV10 than its usual form), diamond Si and orthorhombic S₈.", "The SiS₂ in the mixture lies 7 meV per atom below a measured form, which is in space group Ibam (COD 1010272)."]}, "run_times": {"relaxation_and_ground_state": ["The learned potential PET-OMat, first guess at the structure, which DFT may not use (6 atoms): 9 s on 4 vCPUs (AMD EPYC).", "r²SCAN+rVV10 single point, 7 runs (6 atoms): from 6 s (160 k-points, light settings) to 12 s (200 k-points, spin-polarised, light settings) on 4 vCPUs (AMD EPYC), summing to 71 s.", "r²SCAN+rVV10 single point, 15 runs (spin-polarised): from 4 s (12 atoms, 96 k-points, light settings) to 17 s (24 atoms, 60 k-points, light settings) on 16 vCPUs, summing to 2.2 min.", "r²SCAN+rVV10 relaxation, 6 runs (spin-polarised): from 10 s (6 atoms, 160 k-points, 4 steps) to 16 s (6 atoms, 405 k-points, 9 steps) on 16 vCPUs (AMD EPYC), summing to 76 s.", "r²SCAN+rVV10 single point with band energies, 3 runs (12 atoms, 216 k-points, spin-polarised): from 13 s (bands at 26 k-points) to 18 s (bands at 177 k-points) on 16 vCPUs (AMD EPYC), summing to 44 s.", "Together these used 73 vCPU-minutes."]}}